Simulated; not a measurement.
{"formula": "VN", "space_group": "Fm-3m", "property": "dilute substitutional solute", "of": {"solute": "Ru"}, "method": {"name": "r²SCAN supercell, relaxed in a fixed cell and corrected for its strain", "program": "dft", "known_error": "In pure non-magnetic metals, plain r²SCAN missed 22 measured heats of solution by 0.13 eV on average and up to 0.5, 32 changes of volume by 0.6 Å³ and up to 3.8, with transition metals' the worst, and 18 bindings with a vacancy by 0.07 eV and up to 0.2, and all three heats at saturation were 0.3 to 0.7 eV too high; no compound was checked; no magnet was checked in this functional."}, "notes": ["Those differ slightly, which adds to the error of any difference between the runs, and can by itself fail a check.", "One atom of Ru took the place of one of V or N in an antiferromagnetic supercell of 88 atoms that repeats every 9.7 Å, and the atoms were relaxed in the fixed cell. Each of two unlike sites was calculated.", "No site between the atoms was calculated. Each relaxation kept its starting symmetry, so a lower form with less would have been missed. Zero-point motion and the entropy of vibrations are left out.", "The remaining notes are on the crystal's structure and ground state.", "A real form can lie above another if it is made at high pressure or temperature. DFT can also misrank two forms, as r²SCAN puts rutile above anatase, and hcp Co above bcc.", "r²SCAN can give a metal moments that are too large, or that the real one lacks, and can choose the wrong order."], "caution": "The crystal's structure or ground state is in some doubt; see the notes after the results.", "values": {"replaces": "V", "heat_of_solution_from_its_element_eV": 2.66, "chemical_potential_of_the_replaced_atom_for_that_heat_from_its_element_eV": -1.42, "heat_of_solution_at_saturation_eV": 2.66, "change_of_volume_Å3_per_solute_atom": 2.5, "solute_moment_μB": 0.1}, "structure": {"cell": {"a": 4.148}, "sites": [["V", "4a", 0, 0, 0], ["N", "4b", 0.5, 0.5, 0.5]], "relaxed_in": "r²SCAN", "starting_structure": "a measured one from the Crystallography Open Database"}, "ground_state": {"method": "r²SCAN", "program": "dft", "energy_above_hull_meV_per_atom": 132, "magnetic_order": "antiferromagnetic"}, "notes_on_the_results": {"notes": ["Its heat of solution on V is 2.66 eV, counted from hcp Ru (space group P6_3/mmc). That is for the growth of the host that favours the solute most, with a chemical potential, counted from the element at 0 K, of −1.42 eV for V, in equilibrium with N₂ gas at 1000 K and 1 bar. It would be 5.40 eV on N, in the growth that favours each. None of the compounds of Ru that were calculated would form first in that growth, so the heat at saturation is the same. The higher that is, the less dissolves.", "Relaxing moves the nearest atoms: 6 N by 0.04 Å outwards on average. By the cell's stress and the host's bulk modulus, each atom of Ru would swell the crystal by 2.5 Å³, or 28% of a mean atom's volume. The Ru has a moment of 0.11 μB. A real solute's may fluctuate or be screened, which this calculation can't show, and its size and heat depend on it.", "The remaining notes are on the crystal's structure and ground state.", "The crystal lies 132 meV per atom above another structure of this formula, one from the Materials Project in space group P-6m2.", "In its magnetic order, a distortion strains the crystal by up to 2.0%, which is averaged out in the structure that is given."]}, "run_times": {"this_property": ["Choice of a supercell: 2 s on 16 vCPUs (AMD EPYC).", "r²SCAN single point, 9 runs (spin-polarised): from 24 s (4 atoms, 4,620 k-points) to 8.2 min (88 atoms, 210 k-points) on 16 vCPUs (AMD EPYC), summing to 22 min.", "r²SCAN relaxation in a fixed cell, 3 runs (88 atoms, 3×3×3 k-mesh, spin-polarised, 5 steps): 1.9 to 2.0 min each on 16 vCPUs (AMD EPYC), summing to 5.9 min.", "r²SCAN relaxation in a fixed cell, with its SCF unconverged (88 atoms, 3×3×3 k-mesh, spin-polarised): 20 min on 16 vCPUs (AMD EPYC).", "r²SCAN relaxation in a fixed cell (88 atoms, 3×3×3 k-mesh, spin-polarised, 9 steps): 4.7 h on 32 vCPUs (Intel Xeon).", "Together these used 164 vCPU-hours.", "Its runs, timed or not, include those on the perfect crystal, but not any shared ones behind its elements' energies and its competing phases."]}}